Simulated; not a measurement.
{"formula": "K2CO3", "space_group": "C2/c", "property": "point defect", "of": {"defect": "Na on K's site", "site": ["K", "4a", 0, 0, 0]}, "method": {"name": "HSE06 supercell at one k-point, with the atoms held where r²SCAN left them after a search in PBEsol, and corrected for its size", "program": "VASP 6.6.1, with our DFT code for the band gap and the permittivities, and pydefect 0.10.1 for the correction", "known_error": "This sort of defect wasn't checked systematically, but donors' levels deeper than 0.1 eV were 0.3 eV from measured ones on average, and anion vacancies' 0.5 eV; it binds localised holes less deeply than our study in r²SCAN, by up to 2 eV in the widest gaps."}, "notes": ["An electron that might trap itself beside it wasn't sought.", "The remaining notes are on the crystal's structure and ground state.", "The gap in r²SCAN is typically 20 to 30% too narrow, by our tests."], "caution": "Some of these results are doubtful; see the notes after them.", "structure": {"cell": {"a": 5.592, "b": 10.033, "c": 6.752, "beta": 100.83}, "sites": [["K", "4a", 0, 0, 0], ["K", "4e", 0, 0.3344, 0.25], ["C", "4e", 0, 0.6681, 0.25], ["O", "4e", 0, 0.7969, 0.25], ["O", "8f", 0.1719, 0.3959, 0.6872]], "relaxed_in": "r²SCAN", "starting_structure": "a calculated one from the Materials Project"}, "values": {"stable_charges": null, "transition_levels": null}, "ground_state": {"method": "r²SCAN", "program": "our DFT code", "energy_above_hull_meV_per_atom": 0, "magnetic_order": "none"}, "notes_on_the_results": {"notes": ["Charges from +2 to −2 were calculated, in a supercell of 60 atoms whose images lie 9.5 Å apart. There, at one mean-value k-point, away from Γ, VASP relaxed 18 defect structures with PBEsol, and then, with r²SCAN, the best at each charge that the defect held. A relaxation stops, often at its first step in the second functional, once it is predicted to gain under 4 meV more in the first or 8 meV in the second, and that gain is counted. One that runs out of steps may have up to 50 meV left. The size correction (after Kumagai and Oba) uses a static permittivity of 5.9 to 7.9 by axis. Of two sites it is on the one that is lowest at a charge of 0, by 0.40 eV in PBEsol. Its other charges were started only there, and on another site its levels may differ.", "VASP then ran HSE06 on three of the defect's structures and on the perfect cell, with the atoms held. Those are the states that were stable in r²SCAN or might become so, and the hybrid hasn't tested any other charge. The valence-band top is the perfect cell's highest level, moved by r²SCAN's step from its k-point to the true top, and the gap of 5.8 eV is HSE06's by our DFT code.", "Its levels in HSE06 aren't settled, since the study in r²SCAN, with self-interaction taken out, traps a hole on it, and the hybrid binds it less than that study does, and by under 0.6 eV if at all, on a structure from that study.", "Counting from the valence-band top, the study from r²SCAN's energies, in the same gap, has (+1/0) at 1.14 eV. That study's energy at a charge of +1 isn't plain r²SCAN's, whose self-interaction tends to spread a carrier. The trapped hole's energy is taken from its orbital, as calculated in the same structure without that carrier.", "These further numbers aren't settled. A state at a charge of +1 isn't counted, since some of the charge is in a band. If it is counted, then by HSE06's own states, at +1, 0 and −1, (+1/0) lies 0.15 eV inside the valence band, and the charge is 0 throughout the gap. The energy of so spread a hole depends on the cell. At its one k-point, the perfect crystal's highest filled level lies 0.09 eV below the valence-band top, and the hole gains up to 0.14 eV by exchange with itself.", "Another form of this crystal is 2 meV per atom lower, so this one may be unstable to a distortion that this supercell can't hold."]}, "run_times": {"this_property": ["Our DFT code, r²SCAN single point (12 atoms, 48 k-points): 5 s on 4 vCPUs (AMD EPYC).", "Our DFT code, HSE06 single point with band energies (12 atoms, 30 k-points, bands at 1 k-point): 27 s on 16 vCPUs (AMD EPYC).", "Our DFT code, r²SCAN single point with band energies (12 atoms, 108 k-points, bands at 4 k-points): 6 s on 4 vCPUs (AMD EPYC).", "Our DFT code, r²SCAN DFPT Γ-point phonons, permittivity and Born charges with their ground state (12 atoms, 48 k-points, further k-points of its own for the field's response): 20 s on 16 vCPUs (AMD EPYC).", "pydefect, finite-size charge corrections, 20 runs: 2 to 4 s each on 4 vCPUs, summing to 50 s.", "Its runs, timed or not, include those on the perfect crystal, and the semilocal search for the defect's structures."]}}